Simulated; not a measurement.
{"formula": "Mg3In2S6", "space_group": "R3", "property": "second-order optical susceptibility", "method": {"name": "r²SCAN perturbation theory to third order, for the electrons at low frequency with the ions held, on the structure from r²SCAN+rVV10", "program": "The DFT code, with our own scripts for the figures over directions", "known_error": "In our tests on 17 crystals with gaps over 1.5 eV in r²SCAN, a main entry was typically 15% from the one measured with infrared light and at worst 3 times it, in NaNO₂, and small entries were far rougher."}, "notes": ["The response has local fields but no excitons, and keeps r²SCAN's own gap, which is about 2.1 eV on its k-mesh, though a mesh can miss the band edges.", "d is half of χ⁽²⁾, in Voigt's notation with x along a and z along c. Symmetry, and Kleinman's at low frequency, gives the entries that aren't listed, and all change sign in the inverted crystal.", "A powder's d is Kurtz and Perry's root mean square over orientations, which ignores phase matching. The largest d is a size, without its sign.", "Miller's ratio is the powder's d over the cube of the mean linear susceptibility.", "The remaining notes are on the crystal's structure and ground state.", "The gap in r²SCAN+rVV10 is typically 20 to 30% too narrow, by our tests."], "structure": {"cell": {"a": 6.942, "c": 19.256}, "sites": [["Mg", "9b", 0.0017, 0.321, 0], ["In", "3a", 0, 0, 0.1631], ["In", "3a", 0, 0, 0.5002], ["S", "3a", 0, 0, 0.294], ["S", "3a", 0, 0, 0.6294], ["S", "3a", 0, 0, 0.9594], ["S", "9b", 0.0149, 0.3456, 0.4613]], "relaxed_in": "r²SCAN+rVV10", "starting_structure": "a calculated one, made by putting other elements into a structure from the Materials Project or the Crystallography Open Database and relaxing it with the learned potential PET-OMat"}, "values": {"powder_d_pm_per_V": 5.45, "largest_d_with_pump_and_harmonic_polarised_alike_pm_per_V": 7.83, "light_polarised_for_that_d": "at θ = 74° from z and φ = 60° from x", "d_pm_per_V": {"d11": 6.6, "d33": 5.53, "d31": -2.73, "d22": 0.14}, "refractive_indices_for_light_polarised": {"across c": 2.122, "along c": 2.119}, "miller_ratio_pm_per_V": 0.127}, "ground_state": {"method": "r²SCAN+rVV10", "program": "dft", "energy_above_hull_meV_per_atom": 78, "magnetic_order": "none"}, "run_times": {"this_property": ["r²SCAN DFPT Raman tensors and χ⁽²⁾ with their ground state (11 atoms, 4×4×4 k-mesh, 6×6×6 k-mesh for the density and further k-points of its own for the field's response): 3.6 min on 16 vCPUs (Intel Xeon)."]}}